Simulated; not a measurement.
{"formula": "MgF2", "space_group": "Pa-3", "property": "surface energy and band edges", "of": {"face": "(1 1 1)", "termination": "3 F, with Mg4F2 at 0.97 Å beneath it as cut"}, "method": {"name": "r²SCAN on a slab, with HSE06 for the band edges that are marked so", "program": "dft", "known_error": "In our tests on ten faces, ionisation energies were on average 0.4 eV off in HSE06 and 0.8 in r²SCAN, and up to 1.1 and 1.7 too low (MgO), and seven faces' affinities 0.3 and 0.4 eV off on average, and up to 0.9 and 1.2; the surface energy is untested."}, "notes": ["The band edges are the crystal's own, and leave out the face's states in the gap.", "The cut breaks 14.2 Mg–F (2.02 Å) bonds per nm², for the two new faces together.", "The slab is bare and stoichiometric. A learned potential (PET-OMat) chose its cut and starting positions, from which r²SCAN relaxed it, with its middle held. A reconstruction may have been missed.", "The remaining notes are on the crystal's structure and ground state.", "A real form can lie above another if it is made at high pressure or temperature. DFT can also misrank two forms, as r²SCAN puts rutile above anatase, and hcp Co above bcc.", "The gap of a halide in r²SCAN is typically 25 to 35% too narrow, by our tests."], "caution": "Some of these results are doubtful; see the notes after them.", "values": {"surface_energy_J_per_m2": 0.7, "ionisation_energy_eV": 9.93, "electron_affinity_eV": 1.9, "ionisation_energy_hse06_eV": 11.04, "electron_affinity_hse06_eV": 1.65, "gap_at_face_eV": 7.38, "filled_surface_states_above_valence_top_eV": 0.52, "empty_surface_states_below_conduction_bottom_eV": 0.13, "tensile_surface_stress_averaged_over_directions_N_per_m": 1.5, "outer_atoms_move_out_from_slab_middle_A": {"F": -0.02}}, "structure": {"cell": {"a": 4.936}, "sites": [["Mg", "4a", 0, 0, 0], ["F", "8c", 0.341, 0.341, 0.341]], "relaxed_in": "r²SCAN", "starting_structure": "a calculated one from the Materials Project", "slab": {"atoms": 72, "thickness_A": 17.1, "surface_cell": {"a": 6.98, "b": 6.98, "gamma": 60.0}}}, "ground_state": {"method": "r²SCAN", "program": "dft", "energy_above_hull_meV_per_atom": 57, "magnetic_order": "none"}, "notes_on_the_results": {"notes": ["The gap is wider than any in our tests, so the band edges may be off by more than in those.", "The remaining notes are on the crystal's structure and ground state.", "The crystal lies 57 meV per atom above another structure of this formula, one from the Materials Project in space group P4_2/mnm."]}, "run_times": {"this_property": ["The learned potential PET-OMat, first guess at the structure, which DFT may not use (12 atoms): 10 s on 4 vCPUs (AMD EPYC).", "The learned potential PET-OMat, screening and relaxations of candidate slabs, 3 runs (at most 128 atoms): from 48 s (1 face) to 4.3 min (9 faces) on 16 vCPUs, summing to 6.0 min.", "r²SCAN relaxation in a fixed cell (48 atoms, 9 k-points, cell with vacuum, 4 steps): 13 s on 4 vCPUs (AMD EPYC 9R45).", "r²SCAN single point, 2 runs: 4 s (12 atoms, 81 k-points) and 14 s (48 atoms, 9 k-points, cell with vacuum) on 4 vCPUs (AMD EPYC).", "r²SCAN relaxation in a fixed cell (72 atoms, 9 k-points, cell with vacuum, 5 steps): 39 s on 4 vCPUs (Intel Xeon 6975P-C).", "r²SCAN relaxation in a fixed cell, 4 runs (cell with vacuum): from 16 s (36 atoms, 16 k-points, 4 steps) to 37 s (60 atoms, 12 k-points, 5 steps) on 16 vCPUs (Intel Xeon), summing to 1.8 min.", "r²SCAN single point, 8 runs: from 3 s (12 atoms, 5×5×5 k-mesh) to 54 s (36 atoms, 25 k-points, cell with vacuum) on 4 vCPUs (Intel Xeon), summing to 3.4 min.", "r²SCAN single point, 2 runs (60 atoms, cell with vacuum): 33 s (25 k-points) and 33 s (15 k-points) on 16 vCPUs (Intel Xeon).", "r²SCAN single point with band energies, 3 runs (cell with vacuum): from 33 s (72 atoms, 9 k-points, bands at 8 k-points) to 2.4 min (60 atoms, 25 k-points, bands at 28 k-points) on 16 vCPUs (Intel Xeon), summing to 4.3 min.", "r²SCAN single point with band energies (12 atoms, 54 k-points, bands at 1 k-point): 3 s on 4 vCPUs (Intel Xeon 6975P-C).", "HSE06 single point, 4 runs: from 14 s (12 atoms, 54 k-points) to 74 s (36 atoms, 6 k-points, cell with vacuum) on 16 vCPUs, summing to 2.2 min.", "Together these used 4.4 vCPU-hours.", "These runs were for 3 cuts of its faces together."]}}